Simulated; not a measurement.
{"formula": "Ta3GaSi", "space_group": "Cmmm", "property": "relaxed structure and formation energy", "method": {"name": "r²SCAN", "program": "our DFT code", "known_error": "On alloys and other crystals with few anions or none in our tests, it missed measured formation enthalpies by 0.05 eV per atom and volumes by 1.5% on average. Its competing phases and elements may have used one too. Put on one zero, their energies agreed within 0.13 meV per atom in nine of ten, but about one magnetic run in fifty ended in another state."}, "notes": ["A learned potential took the relaxation's first steps, and DFT finished it. No distortion of lower symmetry was looked for, except any that an order of spins or orbitals brings, so the crystal may be unstable against one.", "The values with spin–orbit coupling rest on a further run, with no atom moved. All the others leave it out. In our tests on six compounds, our DFT code and VASP differed by 0.01 eV per atom on average in the coupling's effect on the formation energy.", "The hull is built from a list of measured and predicted phases of these elements, in the same method. Most of those were relaxed by a learned potential and then loosely by DFT, which in a few left the potential's cell as it was.", "In our tests the cohesive energies of 22 transition metals missed by 0.4 eV per atom on average, and a compound carries its elements' errors in proportion.", "The states at the Fermi level are averaged over about 0.1 eV.", "A label such as Ta1 counts that element's sites, in the structure's order.", "The formation energy is relative to bcc Ta, α-Ga and diamond Si.", "Our list of phases has no other structure of this formula, so none was compared."], "structure": {"cell": {"a": 9.516, "b": 9.649, "c": 3.485}, "sites": [["Ta", "4e", 0.25, 0.25, 0], ["Ta", "4h", 0.1663, 0, 0.5], ["Ta", "4j", 0, 0.3182, 0.5], ["Ga", "4g", 0.3731, 0, 0], ["Si", "4i", 0, 0.1251, 0]], "relaxed_in": "r²SCAN", "before_relaxation": {"source": "a calculated one, made by putting other elements into a structure from the Materials Project or the Crystallography Open Database and relaxing it with the learned potential PET-OMat", "space_group": "Cmmm", "cell": {"a": 9.552, "b": 9.759, "c": 3.497}, "sites": [["Ta", "4e", 0.25, 0.25, 0], ["Ta", "4h", 0.1635, 0, 0.5], ["Ta", "4j", 0, 0.3198, 0.5], ["Ga", "4g", 0.3715, 0, 0], ["Si", "4i", 0, 0.1268, 0]]}}, "values": {"formation_energy_eV_per_atom": -0.523, "energy_above_hull_meV_per_atom": 22, "cohesive_energy_eV_per_atom": 6.8, "band_gap_eV": 0.0, "states_at_fermi_level_per_eV_per_atom": 0.29, "unenhanced_sommerfeld_coefficient_mJ_per_K2_per_mol_of_atoms": 0.68, "density_g_per_cm3": 13.3, "volume_Å3_per_atom": 16.0, "magnetic_order": "none", "formation_energy_with_spin_orbit_eV_per_atom": -0.533, "band_gap_with_spin_orbit_eV": 0.0, "states_at_fermi_level_with_spin_orbit_per_eV_per_atom": 0.27, "dimensions_of_bonding": 3, "is_polar": false, "nearest_neighbours_Å": {"Si–Si": 2.41, "Ga–Ga": 2.42, "Ta–Si": 2.55, "Ta–Ga": 2.63}, "neighbours": {"Ta1": "2 Si at 2.67 Å, 2 Ga at 2.68 Å and 10 Ta (4 at 3.02, 4 at 3.08 and 2 at 3.49 Å)", "Ta2": "2 Ga at 2.63 Å, 4 Si at 2.65 Å and 9 Ta at 3.08 to 3.49 Å", "Ta3": "2 Si at 2.55 Å, 4 Ga at 2.75 Å and 9 Ta (4 at 3.02 and 5 at 3.45 to 3.51 Å)", "Ga": "1 Ga at 2.42 Å and 8 Ta (2 at 2.63, 2 at 2.68 and 4 at 2.75 Å)", "Si": "1 Si at 2.41 Å and 8 Ta (2 at 2.55, 4 at 2.65 and 2 at 2.67 Å)"}, "shortest_distances_of_other_pairs_Å": {"Ga–Si": 3.75}, "lowest_mixture_of_other_formulas": [{"formula": "Ta5GaSi2", "space_group": "I4/mcm", "share_of_atoms": 0.8, "formation_energy_eV_per_atom": -0.6, "structure_is_by_analogy": true}, {"formula": "Ta3Ga2", "space_group": "P4/mbm", "share_of_atoms": 0.138, "formation_energy_eV_per_atom": -0.364, "structure_is_from": "the Materials Project"}, {"formula": "Ta5Ga13", "space_group": "Cmmm", "share_of_atoms": 0.062, "formation_energy_eV_per_atom": -0.232, "structure_is_by_analogy": true}], "energy_above_that_mixture_meV_per_atom": 22}, "notes_on_the_results": {"notes": ["No lower state came from starting with parallel spins.", "Its electrons could fill whole bands, but these overlap the next by at least 1.05 eV."]}, "run_times": {"relaxation_and_ground_state": ["The learned potential PET-MAD, first guess at the structure, which DFT may not use (10 atoms): 10 s on 4 vCPUs (AMD EPYC).", "Our DFT code, r²SCAN single point, 5 runs (10 atoms): from 11 s (192 k-points, light settings) to 25 s (576 k-points) on 4 vCPUs (AMD EPYC), summing to 82 s.", "Our DFT code, r²SCAN relaxation (10 atoms, 224 k-points, 5 steps): 8 s on 16 vCPUs (AMD EPYC).", "Our DFT code, r²SCAN single point with band energies (10 atoms, 256 k-points, bands at 233 k-points): 12 s on 16 vCPUs (AMD EPYC).", "Our DFT code, r²SCAN single point with density of states (10 atoms, 108 k-points, 864-point k-mesh for the density of states): 8 s on 16 vCPUs (AMD EPYC).", "Our DFT code, r²SCAN+SOC single point with density of states (10 atoms, 108 k-points, 864-point k-mesh for the density of states): 22 s on 16 vCPUs (AMD EPYC).", "Together these used 19 vCPU-minutes."]}}